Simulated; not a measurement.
{"formula": "Sr3TeS2", "space_group": "P-3m1", "property": "band gap under pressure", "method": {"name": "r²SCAN+rVV10, from cells of slightly less and more volume with the shape and atoms relaxed, at 0 K", "program": "dft", "known_error": "In our tests of r²SCAN on nine mostly stiff crystals without moments, the gap's dE/d ln V was on average 1.0 eV from the measured one and its dE/dP 7 meV per GPa, though a soft crystal's error per GPa can be many times that."}, "notes": ["The slopes leave out spin–orbit coupling, which can change them.", "The remaining notes are on the crystal's structure and ground state.", "The gap in r²SCAN+rVV10 is typically 20 to 30% too narrow, by our tests.", "With spin–orbit coupling a gap in r²SCAN+rVV10 is usually too narrow, so it needn't be nearer the real one than the gap without."], "values": {"gap_slope_with_pressure_meV_per_GPa": -59.9, "gap_slope_with_log_volume_eV": 2.82, "least_direct_gap_slope_with_log_volume_eV": 2.11, "hydrostatic_bulk_modulus_GPa": 47.2}, "structure": {"cell": {"a": 4.396, "c": 10.84}, "sites": [["Sr", "1a", 0, 0, 0], ["Sr", "2d", "1/3", "2/3", 0.3116], ["Te", "1b", 0, 0, 0.5], ["S", "2d", "1/3", "2/3", 0.8441]], "relaxed_in": "r²SCAN+rVV10", "starting_structure": "a calculated one from the Open Quantum Materials Database"}, "ground_state": {"method": "r²SCAN+rVV10", "program": "dft", "energy_above_hull_meV_per_atom": 37, "band_gap_eV": 1.89, "band_gap_with_spin_orbit_eV": 1.65, "magnetic_order": "none"}, "notes_on_the_results": {"notes": ["With 2% less and more volume (steps of 0.02 in ln V), and the shape and atoms relaxed, the pressure changes by +0.98 and −0.90 GPa, which is a bulk modulus of 47.2 GPa. Each 1% of volume changes a by 0.34% and c by 0.33%.", "The r²SCAN+rVV10 gap changes by −59 meV when squeezed and by +54 meV when stretched, so dE/d ln V is 2.82 eV and dE/dP is −59.9 meV per GPa.", "The least direct gap changes by −44 meV when squeezed and by +40 meV when stretched, so its dE/d ln V is 2.11 eV and its dE/dP is −44.9 meV per GPa."]}, "run_times": {"this_property": ["r²SCAN+rVV10 relaxation in a fixed cell, 5 runs (6 atoms, 243 k-points): from 6 s to 8 s (both of those: 3 steps) on 16 vCPUs (AMD EPYC), summing to 34 s.", "r²SCAN+rVV10 single point with band energies, 3 runs (6 atoms, bands at 34 k-points): from 6 s (81 k-points) to 6 s (75 k-points) on 4 vCPUs (AMD EPYC), summing to 18 s.", "Together these used 10 vCPU-minutes."]}}